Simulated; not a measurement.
{"film": "amorphous In–Ga oxide (In:Ga = 2:1)", "defect": "one added H", "method": "Plane-wave PAW DFT in VASP 6.6.1, with the potentials In_d, Ga_d_GW, Zn, O and H, at 450 eV, in a periodic amorphous cell of about 72 metal atoms, made self-consistent at the one k-point (¼, ¼, ¼). Each run begins with a rough one in PBEsol, which in a charged cell gives a BRMIX warning, as it starts from neutral atoms. Every run is a single point at a structure that r²SCAN relaxed in our DFT code, in a cell that a learned potential had quenched. A defect's structure is a minimum from a search about one site. It needn't be the lowest there, nor its charge the stable one. The cell has one defect for about 100 O, and a uniform background cancels any charge. Its O are matched to the perfect film's by the least movement, which also names any vacant site, and a distance from the defect is from the nearest of that site and its H. r²SCAN and LAK are meta-GGAs, and HSE06 is a screened hybrid. A quadrupole coupling, as NMR sees it, is C_Q = eQV_zz/h, where V_zz is the largest principal value in size of the electric field gradient at the nucleus, with the atoms at rest and no spin. η is that tensor's asymmetry, from 0 to 1, and near 1 the sign of C_Q means little. Q is 2.85783 for ²H, −25.58 for ¹⁷O, 772 for ¹¹⁵In, 107 for ⁷¹Ga and 122 for ⁶⁷Zn, in mb (Pyykkö, Mol. Phys. 116, 1328, 2018), the last good to 8%. The cores are frozen, so their polarisation is left out. The atoms described are any H, any hydroxyl's O, the nearest metal to any H on metal and, where electrons are trapped, the nearby metal or pair of metals whose spheres gain most s electrons in r²SCAN. Beside an H, those must also match the metals that hold the electrons in our DFT code. If that leaves no O or no metal, the most changed one is added, which is that within 4 Å whose 1s level the defect moves most, up or down. In, Ga and Zn count as bonded to O within 2.65, 2.35 and 2.5 Å, and to H within 2.45, 2.2 and 2.25, and H to O within 1.3.", "film's_making": "The film is modelled by 8 cubic, periodic and stoichiometric cells of 180 atoms, with no surface and no hydrogen of their own. A learned potential cooled each from a melt, at 10 K/ps from 1,900 to 700 K, at no pressure. r²SCAN relaxed the cells to zero pressure, though a cube keeps a shear stress of about 1 GPa, and aged them: it put a vacancy (neutral, and +2) or a proton at each O, or a hydride beside each metal atom, relaxed, undid that and relaxed again, and kept any form that was over 0.04 eV lower with no O–O or metal–metal bond. A wider search can still find lower ones. A sputtered or ALD film isn't made so, and its structure may differ.", "known_errors": "Against PySCF's r²SCAN with all electrons in 11 small molecules, the gradients at In, Ga and Zn were on average 10 to 12% too small with the usual potentials, and 2 to 4% with semicore ones, which free the next s and p shells. With either they were about 4% too small at O, and 3% too large at H. In four cells of amorphous InGaZnO₄, semicore potentials raised In's by 10%, Ga's by 9% and Zn's by 4%. No value here is corrected for that. In five defects' cells with the usual potentials, a cutoff of 600 eV or four k-points moved an element's in r²SCAN by under 1% on average. No larger cell was tried, and no second code has repeated a film.", "lab_check": "Against seven measured couplings of Zn, Ga and O in crystalline oxides and hydroxides, r²SCAN's median miss was 20%, which misses our bar of 15%, LAK's 20% and HSE06's 18%. r²SCAN's were 20 to 26% too small at three Ga, 43% at the one Zn, and up to 17% too large at three O. With semicore potentials, which we tried afterwards, its median miss was 18%. We found none at In or H, or in a film.", "series": "Quadrupole couplings: added H atoms in amorphous In–Ga oxide (In:Ga = 2:1)", "cell": {"name": "cell 2, site 104", "atoms_with_no_defect": "In48 Ga24 O108", "side_Å": 13.15, "film's_density_g/cm³": 6.44}, "charge": "+1", "hydrogen_is": "a hydroxyl", "atoms_within_4_Å_of_the_defect_or_described_below,_by_their_numbers_in_this_cell,_xyz_in_Å": "H 180: 0.00 0.00 0.00; O 148: 0.98 0.18 -0.06; O 116: -1.74 -0.38 -0.14; Ga 49: 1.92 -0.19 1.61; Ga 65: -1.33 -1.56 -1.54; O 86: 0.19 -2.51 -0.77; Ga 53: 1.60 1.66 -1.29; In 25: 2.04 -1.58 -1.12; O 104: 0.73 -1.44 2.32; In 9: -0.90 2.11 1.71; O 109: 0.36 2.89 0.10; O 78: 0.03 1.91 -2.35; O 88: 0.63 1.07 2.81; O 102: -0.16 -0.90 -2.96; O 93: -1.96 0.42 2.72; O 177: -2.40 2.45 0.18; In 13: -0.01 -3.20 1.36; In 47: -2.96 -1.08 1.51; O 159: 3.18 -1.35 0.65; O 138: 2.92 0.17 -1.98; In 8: -3.33 0.93 -0.90; O 163: 3.09 1.99 -0.17; Ga 54: -0.25 -0.44 3.66; O 161: -2.77 -0.52 -2.51; In 23: -1.38 0.80 -3.59; In 41: -1.23 3.51 -1.26; O 111: -1.99 -2.88 1.89", "nuclei": [{"nucleus": "²H of atom 180", "is": "a hydroxyl's H", "neighbours_(and_how_many_O_each_metal_has)": "nearest O at 0.994 and 1.78 Å; its O has Ga at 1.95 Å (5 O), Ga at 2.03 Å (6 O), In at 2.32 Å (5 O)", "C_Q_MHz": {"r²SCAN": 0.206, "LAK": 0.204, "HSE06": 0.207}, "η": {"r²SCAN": 0.04, "LAK": 0.04, "HSE06": 0.04}}, {"nucleus": "¹⁷O of atom 148", "is": "a hydroxyl's O", "neighbours_(and_how_many_O_each_metal_has)": "Ga at 1.95 Å (5 O), Ga at 2.03 Å (6 O), In at 2.32 Å (5 O); H at 0.994 Å", "from_the_defect_Å": 0.99, "in_the_perfect_film": "Ga at 1.90 Å (5 O), Ga at 1.98 Å (6 O), In at 2.25 Å (6 O), In at 2.29 Å (6 O)", "moved_from_there_Å": 0.12, "in_the_perfect_film_in_r²SCAN": {"C_Q_MHz": 3.27, "η": 0.59}, "C_Q_MHz": {"r²SCAN": -5.14, "LAK": -5.39, "HSE06": -5.15}, "η": {"r²SCAN": 0.81, "LAK": 0.75, "HSE06": 0.81}}, {"nucleus": "⁷¹Ga of atom 53", "is": "the most changed metal within 4 Å", "neighbours": "O at 1.89, 1.91, 2.02, 2.03, 2.10 and 2.23 Å; nearest metal Ga at 2.99 Å", "from_the_defect_Å": 2.65, "in_the_perfect_film": "O at 1.91, 1.96, 1.98, 2.06, 2.09 and 2.12 Å; nearest metal Ga at 3.00 Å", "moved_from_there_Å": 0.06, "in_the_perfect_film_in_r²SCAN": {"C_Q_MHz": 17.1, "η": 0.92}, "C_Q_MHz": {"r²SCAN": -25.2, "LAK": -25.7, "HSE06": -26.1}, "η": {"r²SCAN": 0.77, "LAK": 0.76, "HSE06": 0.75}}], "other_atoms_within_4_Å": {"columns": "the atom (and its neighbours), its distance from the defect in Å, C_Q in MHz in the perfect film in r²SCAN, the same here in r²SCAN, LAK and HSE06, and η here in r²SCAN", "rows": ["O 116 (In2Ga, was In3Ga) 1.78 -1.64 -2.46 -2.29 -2.62 0.43", "Ga 49 (5 O) 2.51 -15.4 -23.5 -23.7 -24.3 0.44", "Ga 65 (5 O) 2.57 7.0 -5.1 -5.1 -5.2 0.49", "O 86 (In3Ga) 2.63 1.36 -1.68 -1.60 -1.75 0.75", "In 25 (5 O, was 6 O) 2.82 257 268 265 279 0.34", "O 104 (InGa2) 2.82 4.33 4.55 4.21 4.80 0.41", "In 9 (6 O) 2.86 241 209 207 219 0.67", "O 109 (In2Ga2) 2.91 -2.54 -2.33 -2.22 -2.41 0.34", "O 78 (In3Ga) 3.03 -2.40 -2.87 -2.75 -2.98 0.42", "O 88 (InGa3) 3.07 -2.47 2.43 2.30 2.50 0.31", "O 102 (InGa2, was In2Ga2) 3.09 -3.17 3.39 3.15 3.55 0.92", "O 93 (In3Ga) 3.37 -1.96 2.54 2.42 2.65 0.75", "O 177 (In3Ga) 3.43 -1.76 1.28 1.31 1.26 0.79", "In 13 (6 O) 3.47 196 230 228 241 0.73", "In 47 (6 O) 3.49 116 -156 -155 -164 0.54", "O 159 (InGa2) 3.52 -4.50 4.50 4.25 4.71 0.92", "O 138 (In2Ga2) 3.53 2.56 2.45 2.33 2.54 0.47", "In 8 (6 O) 3.57 -303 -240 -239 -253 0.97", "O 163 (InGa2) 3.68 3.92 4.21 3.98 4.39 0.71", "Ga 54 (6 O) 3.69 17.4 23.9 24.2 24.5 0.54", "O 161 (In2Ga2) 3.77 -1.56 -1.84 -1.69 -1.92 0.21", "In 23 (6 O, was 7 O) 3.93 -176 -146 -144 -154 0.87", "In 41 (6 O) 3.93 -192 -219 -218 -230 0.28", "O 111 (In3) 3.98 4.20 3.95 3.66 4.19 0.36"]}, "run_times": ["r²SCAN ground state, with core levels and field gradients, in VASP, 2 runs (180 to 181 atoms): 599 to 943 s each on 16 vCPUs (AMD EPYC, Intel Xeon).", "LAK ground state, with core levels and field gradients, in VASP (181 atoms): 1,163 s on 16 vCPUs (Intel Xeon).", "HSE06 ground state, with core levels and field gradients, in VASP (181 atoms): 3,156 s on 16 vCPUs (AMD EPYC)."]}